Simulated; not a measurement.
{"formula": "Ba2SrUO6", "space_group": "P2_1/c", "property": "band gap", "method": {"name": "HSE06, without phonons or spin–orbit coupling, but for the values that name the coupling", "program": "dft", "known_error": "In our three tests on gaps that end in an empty f level, HSE06 without spin–orbit coupling lay 0 to 1.1 eV above the measured optical gap."}, "notes": ["The change that spin–orbit coupling makes to the gap is from HSE06 made self-consistent with it.", "Coordinates of k are in the reciprocal axes of the conventional cell."], "values": {"band_gap_eV": 4.17, "gap_type": "indirect", "valence_top_at": "Γ", "conduction_bottom_at": "zone-boundary point k = (0.5, 0, 0)", "least_direct_gap_eV": 4.2, "least_direct_gap_at": "zone-boundary point k = (0.5, 0.5, −0.5)", "band_gap_with_spin_orbit_eV": 3.82, "gap_type_with_spin_orbit": "indirect, but nearly direct", "least_direct_gap_with_spin_orbit_eV": 3.84}, "structure": {"cell": {"a": 6.254, "b": 6.301, "c": 10.81, "beta": 125.09}, "sites": [["Ba", "4e", 0.2578, 0.0336, 0.7491], ["Sr", "2a", 0, 0, 0], ["U", "2d", 0.5, 0, 0.5], ["O", "4e", 0.1845, 0.0302, 0.2732], ["O", "4e", 0.2782, 0.6914, 0.043], ["O", "4e", 0.3634, 0.2343, 0.0524]], "relaxed_in": "r²SCAN", "starting_structure": "a calculated one from the Materials Project"}, "ground_state": {"method": "r²SCAN", "program": "dft", "energy_above_hull_meV_per_atom": 0, "band_gap_eV": 2.51, "band_gap_with_spin_orbit_eV": 2.18, "magnetic_order": "none"}, "run_times": {"this_property": ["HSE06 single point with band energies, 2 runs (20 atoms): 39 s (12 k-points, bands at 2 k-points) and 1.7 min (36 k-points, bands at 7 k-points) on 16 vCPUs (AMD EPYC).", "HSE06+SOC single point with band energies (20 atoms, 12 k-points, bands at 2 k-points): 5.0 min on 32 vCPUs (Intel Xeon).", "Together these used 3.3 vCPU-hours."]}}